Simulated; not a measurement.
{"formula": "LaOBr", "space_group": "P4/nmm", "property": "an insulator's quasiparticle gap, as photoemission measures it", "method": {"name": "G₀W₀, starting from the crystal as relaxed in r²SCAN", "program": "dft", "settings": {"start": "HSE06"}, "as_run": ["G₀W₀ from HSE06, by the DFT code, on the structure that r²SCAN relaxed in the DFT code, with the screening's full dependence on frequency and without spin–orbit coupling or phonons. G₀W₀'s gap includes the effect of the self-energy's off-diagonal terms."], "by_quantity": ["band gap, least direct gap: G₀W₀ from HSE06"], "in_general": "One step of many-body perturbation theory corrects a starting functional's band edges for screened exchange and correlation. Excitons, phonons and spin–orbit coupling, which usually lower absorption edges, are left out. Started from r²SCAN it averaged 0.1 eV above 24 simple solids' measured gaps, and started from HSE06 0.3, scattering by 0.2. Those tests extrapolated the basis, where this calculation takes the DFT code's correction for it, and their errors needn't hold where compact d or f levels form a band edge. None of these tests had the self-energy's off-diagonal terms. The DFT code calculates the quasiparticle levels. Our own scripts extrapolate them in k-points, apply the DFT code's correction for the incomplete basis and the effect of its off-diagonal terms, interpolate the corrections onto the crystal's denser bands, and for heavy atoms may estimate spin–orbit coupling from its effect in r²SCAN."}, "caution": "Some of these results are doubtful; see the notes after them.", "values": {"band_gap_by_G₀W₀_from_HSE06_in_eV": 6.56, "least_direct_gap_by_G₀W₀_from_HSE06_in_eV": 6.56, "excess_of_the_least_direct_gap_over_the_band_gap_by_G₀W₀_from_HSE06_in_eV": 0}, "structure": {"origin_choice": 2, "cell": {"a": 4.142, "c": 7.647}, "sites": [["La", "2c", 0.25, 0.25, 0.1572], ["O", "2a", 0.75, 0.25, 0], ["Br", "2c", 0.25, 0.25, 0.6427]], "relaxed_in": "r²SCAN", "starting_structure": "a measured one from the Crystallography Open Database"}, "notes_on_the_results": {"notes": ["G₀W₀ from HSE06, by the DFT code, on the structure that r²SCAN relaxed in the DFT code, with the screening's full dependence on frequency and without spin–orbit coupling or phonons. G₀W₀'s gap includes the effect of the self-energy's off-diagonal terms.", "Band gap by G₀W₀: 6.56 eV, direct, at Γ. Other k-points, in another valley or along a flat band, lie so near an edge in energy that whether the gap is direct is too close to tell. Taken at face value, the valence band is 0.08 eV lower at a point near k = (0.12, 0, 0.33) than at Γ. Here k is in the reciprocal axes of the conventional cell.", "In HSE06, G₀W₀'s two edge states lie 5.30 eV apart. With bare exact exchange in place of HSE06's exchange and correlation they would lie 13.4 eV apart, so screening and the bands' mixing together take back 6.8 eV. The quasiparticles' weights Z are 0.81 at the top and 0.84 at the bottom.", "Convergence: 64 k-points, with the screening and the empty bands cut off at 100 eV, give an unconverged 6.43 eV between the two states that form the edges once the basis is corrected, but before the bands mix. Extrapolating the mesh, from 32 and 64 points, changes that by −0.01 eV. The DFT code's own correction for the incomplete basis, taken from two further runs on that finer mesh, one without it and one with it and with the program's own choice of bands and screening cutoff, changes it by +0.25 eV. The self-energy's off-diagonal terms, which let the bands mix, are from one more run on that mesh, with more bands, and change the gap by −0.11 eV. The numerical error is about ±0.26 eV, mostly from the basis. That error's share from the basis isn't measured for this crystal, but is taken as 40% of the correction, and at least 0.25 eV. That of the mixing is taken as 1% of the gap.", "HSE06 can mix the empty f levels of La with the d levels, which the off-diagonal terms can undo. The weights Z, the gaps between the same states and any remark on the bands' order are for the states before they mix. The compact f levels of La converge very slowly with the basis in GW, so where they form a band edge, the gap rests on the DFT code's correction for that basis, and may be off by a few tenths of an eV. Spin–orbit coupling narrows r²SCAN's gap by 0.14 eV.", "The self-energy's off-diagonal terms, which G₀W₀ usually leaves out, are included here. They change its band gap by −0.11 eV, and that figure may be off by an amount that isn't measured for this crystal."], "on_the_method": {"caveats": ["HSE06 can mix the empty f levels of La with the d levels, which the off-diagonal terms can undo. The weights Z, the gaps between the same states and any remark on the bands' order are for the states before they mix. The compact f levels of La converge very slowly with the basis in GW, so where they form a band edge, the gap rests on the DFT code's correction for that basis, and may be off by a few tenths of an eV.", "The self-energy's off-diagonal terms, which G₀W₀ usually leaves out, are included here. They change its band gap by −0.11 eV, and that figure may be off by an amount that isn't measured for this crystal.", "The numerical error is about ±0.26 eV, mostly from the basis. That error's share from the basis isn't measured for this crystal, but is taken as 40% of the correction, and at least 0.25 eV. That of the mixing is taken as 1% of the gap."], "uncertainty_of_the_calculation": {"band gap": "0.26 eV"}}}, "run_times": {"this_calculation": ["G₀W₀@HSE06 quasiparticle energies with their ground state, 2 runs (6 atoms, 322 bands, 100 eV screening cutoff): 1.8 min (32 k-points) and 2.7 min (64 k-points) on 4 vCPUs (Intel Xeon).", "G₀W₀@HSE06 quasiparticle energies without the basis correction, with their ground state (6 atoms, 64 k-points, 322 bands, 100 eV screening cutoff): 5.0 min on 4 vCPUs (Intel Xeon).", "G₀W₀@HSE06 quasiparticle energies with the basis correction, with their ground state (6 atoms, 64 k-points, 240 bands, 100 eV screening cutoff): 70 s on 4 vCPUs (Intel Xeon).", "G₀W₀@HSE06 quasiparticle energies with the basis correction and off-diagonal terms, with their ground state (6 atoms, 64 k-points, 272 bands, 100 eV screening cutoff): 2.6 min on 4 vCPUs (Intel Xeon).", "r²SCAN single point with band energies (6 atoms, 64 k-points, bands at 8 k-points): 4 s on 4 vCPUs (Intel Xeon 6975P-C).", "r²SCAN+SOC single point with band energies (6 atoms, 64 k-points, with a search for the band edges over many further k-points): 5 s on 16 vCPUs (AMD EPYC).", "Together these used 55 vCPU-minutes."]}}